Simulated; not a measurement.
{"formula": "YScAgAu", "space_group": "P4mm", "property": "relaxed structure and formation energy", "method": {"name": "r²SCAN", "program": "our DFT code", "known_error": "On alloys and other crystals with few anions or none in our tests, it missed measured formation enthalpies by 0.05 eV per atom and volumes by 1.5% on average. Its competing phases and elements may have used any of our builds. Put on one zero, their energies agreed within 0.13 meV per atom in nine of ten, but about one magnetic run in fifty ended in another state."}, "notes": ["A learned potential took the relaxation's first steps, and DFT finished it. No distortion of lower symmetry was looked for, except any that an order of spins or orbitals brings, so the crystal may be unstable against one.", "The values with spin–orbit coupling rest on a further run, with no atom moved. All the others leave it out. In our tests on six compounds, our DFT code and VASP differed by 0.01 eV per atom on average in the coupling's effect on the formation energy.", "The hull is built from a list of measured and predicted phases of these elements, in the same method. Most of those were relaxed by a learned potential and then loosely by DFT, which in a few left the potential's cell as it was.", "In our tests the cohesive energies of 22 transition metals missed by 0.4 eV per atom on average, and a compound carries its elements' errors in proportion.", "The states at the Fermi level are averaged over about 0.1 eV.", "Our list of phases has no other structure of this formula, so none was compared."], "values": {"formation_energy_eV_per_atom": -0.591, "energy_above_hull_meV_per_atom": 35, "cohesive_energy_eV_per_atom": 4.2, "band_gap_eV": 0.0, "states_at_fermi_level_per_eV_per_atom": 0.62, "unenhanced_sommerfeld_coefficient_mJ_per_K2_per_mol_of_atoms": 1.47, "density_g_per_cm3": 8.48, "volume_Å3_per_atom": 21.47, "magnetic_order": "none", "formation_energy_with_spin_orbit_eV_per_atom": -0.611, "band_gap_with_spin_orbit_eV": 0.0, "states_at_fermi_level_with_spin_orbit_per_eV_per_atom": 0.6, "dimensions_of_bonding": 3, "is_polar": true, "nearest_neighbours_Å": {"Sc–Au": 2.91, "Sc–Ag": 2.95, "Y–Au": 3.12}, "neighbours": {"Y": "4 Au at 3.12 Å, 4 Ag at 3.17 Å, 2 Sc at 3.45 and 3.60 Å and 4 Y at 3.49 Å", "Sc": "4 Au at 2.91 Å, 4 Ag at 2.95 Å, 2 Y at 3.45 and 3.60 Å and 4 Sc at 3.49 Å", "Ag": "4 Sc at 2.95 Å, 1 Au at 3.15 Å, 4 Y at 3.17 Å and 4 Ag at 3.49 Å", "Au": "4 Sc at 2.91 Å, 4 Y at 3.12 Å, 1 Ag at 3.15 Å and 4 Au at 3.49 Å"}, "lowest_mixture_of_other_formulas": [{"formula": "YAg2", "space_group": "I4/mmm", "share_of_atoms": 0.375, "formation_energy_eV_per_atom": -0.315, "structure_is_from": "the Materials Project"}, {"formula": "Sc2Au", "space_group": "Pnma", "share_of_atoms": 0.375, "formation_energy_eV_per_atom": -0.715, "structure_is_from": "the Materials Project"}, {"formula": "YAu", "space_group": "Cmcm", "share_of_atoms": 0.25, "formation_energy_eV_per_atom": -0.957, "structure_is_from": "the Materials Project"}], "energy_above_that_mixture_meV_per_atom": 35}, "structure": {"cell": {"a": 3.491, "c": 7.047}, "sites": [["Y", "1a", 0, 0, 0], ["Sc", "1a", 0, 0, 0.4896], ["Ag", "1b", 0.5, 0.5, 0.7182], ["Au", "1b", 0.5, 0.5, 0.2713]], "relaxed_in": "r²SCAN", "before_relaxation": {"source": "a calculated one from the Alexandria database", "space_group": "P4mm", "cell": {"a": 3.497, "c": 7.129}, "sites": [["Y", "1a", 0, 0, 0], ["Sc", "1a", 0, 0, 0.4903], ["Ag", "1b", 0.5, 0.5, 0.7199], ["Au", "1b", 0.5, 0.5, 0.2708]]}}, "notes_on_the_results": {"notes": ["The formation energy is relative to hcp Y (ferromagnetic in r²SCAN, unlike the real metal; the moments lower that metal by about 40 meV per Y atom), hcp Sc (ferromagnetic in r²SCAN, unlike the real metal; the moments lower that metal by about 40 meV per Sc atom), fcc Ag and fcc Au.", "No lower state came from starting with parallel or opposed spins."]}, "run_times": {"relaxation_and_ground_state": ["The learned potential PET-MAD, first guess at the structure, which DFT may not use (4 atoms): 11 s on 4 vCPUs (AMD EPYC).", "Our DFT code, r²SCAN single point, 11 runs: from 6 s (4 atoms, 392 k-points, light settings) to 25 s (8 atoms, 192 k-points, spin-polarised, light settings) on 4 vCPUs (AMD EPYC), summing to 2.2 min.", "Our DFT code, r²SCAN relaxation (4 atoms, 432 k-points, 5 steps): 14 s on 4 vCPUs (AMD EPYC).", "Our DFT code, r²SCAN relaxation (4 atoms, 2,400 k-points, 5 steps): 14 s on 16 vCPUs (AMD EPYC).", "Our DFT code, r²SCAN single point with band energies (4 atoms, 512 k-points, bands at 242 k-points): 15 s on 4 vCPUs (AMD EPYC).", "Our DFT code, r²SCAN single point with density of states (4 atoms, 1,600 k-points): 19 s on 4 vCPUs (AMD EPYC).", "Our DFT code, r²SCAN+SOC single point with density of states (4 atoms, 1,600 k-points): 16 s on 16 vCPUs (AMD EPYC).", "Together these used 21 vCPU-minutes."]}}